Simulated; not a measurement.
{"material": "HfPt₃ on AlP(001)", "family": "metallic compounds on III–V and II–VI semiconductors", "design": {"semiconductor": "AlP", "face": "(001)", "contact": "HfPt3"}, "name": "HfPt₃ on AlP(001)", "semiconductor": "AlP", "semiconductor_face": "(001)", "contact": "HfPt3", "contact_structure": "relaxed from COD 1523507", "contact_space_group": "P6_3/mmc", "spin": "none, so any magnetic order is left out", "terminating_element": null, "segregated_element": null, "method": "Periodic cells of alternating semiconductor and contact, each with two interfaces and its own orientation of the contact, which takes the strain. The learned potential PET-MAD chose each cell's endings and arrangement. Our DFT code then relaxed all but the semiconductor's middle in r²SCAN (PAW, 480 eV). A barrier joins r²SCAN's Fermi level to the bulk's HSE06 band edges through the electrostatic potential in that middle, with spin–orbit coupling in the valence edge. It and the interface energy are means of the cell's two interfaces. The interface energy is against the bulk semiconductor and the strained contact, whose strain energy is the learned potential's, at the chemical potentials given, and against the pure element for any added atoms. A relaxation has settled once its forces are under 0.12 eV/Å and the next step promises under 0.03 eV, or once they are under 0.35 eV/Å and two steps have gained under 0.03 eV.", "check_against_measurements": {"summary": "This method failed its comparison with measurements on such contacts. Against 47 published barriers of cleanly laid contacts on III–V crystals, nearly all pure metals and two on an antimony-covered face, it was 0.30 eV off (root mean square), and 0.19 eV too low on average. The difference between two contacts on one crystal was 0.22 eV off, which is worse than the 0.17 eV of predicting none, though the difference between two semiconductors under one metal did beat that. These compounds, the ordered alloys and interface energies are unchecked. So these values are this method's, and aren't known to be a real contact's.", "properties": {}}, "notes": ["with one cell, the barrier is that of the arrangement found, and another search could give a different one", "every interface is clean and at 0 K; the search lets the outer 3 to 4 Å of each crystal mix, which for a reactive metal can take up most or all of the contact, as that may be only 11 Å thick", "the search is short and can miss the lowest arrangement, and the barriers have no image lowering or band bending", "the k-mesh is shifted to leave out the zone's centre, so states at a band's very edge aren't sampled; a negative barrier means that the Fermi level lies in the band, and its size is rough", "VASP supplied the band edges' small steps from the k-mesh to the true extrema, and the spin–orbit shift"], "electron_barrier_eV": 0.76, "hole_barrier_eV": 1.5, "hse06_band_gap_eV": 2.26, "interface_energy_J_per_m2": 0.95, "values_are": "means over the cells", "cells_without_a_result": 0, "barrier_standard_error_eV": 0.14, "barrier_standard_error_is": "from the difference between a cell's two interfaces", "chemical_potentials_against_the_elements_eV": {"Al": -0.75, "P": -0.75, "Hf": -2.3, "Pt": -0.77}, "cells": [{"contact_face": "(10-11)", "contact_strains_percent": [4.4, -3.4], "area_angstrom2": 119.8, "formula": "Al74Hf26P64Pt87", "electron_barrier_eV": 0.76, "hole_barrier_eV": 1.5, "interface_energy_J_per_m2": 0.95, "rough_electron_barriers_at_the_semiconductors_upper_and_lower_faces_from_the_field_in_its_middle_eV": [0.61, 0.9], "k_mesh": [6, 2, 1], "largest_force_eV_per_angstrom": 0.094, "relaxation_settled": true, "thickest_mixed_layer_angstrom": 0.6, "contact_atoms": 113, "contact_atoms_over_3.6_angstrom_from_the_semiconductors": 76, "structure_from_the_learned_potential": {"lattice_angstrom": [[3.869, 3.869, 0.0], [-15.477, 15.477, 0.0], [-6.326, 2.524, 38.782]], "species": ["Hf", "Hf", "Pt", "Pt", "Pt", "Pt", "Hf", "Pt", "Hf", "Pt", "Pt", "Pt", "Pt", "Pt", "Hf", "Hf", "Pt", "Pt", "Pt", "Pt", "Pt", "Pt", "Hf", "Pt", "Hf", "Pt", "Pt", "Pt", "Pt", "Pt", "Pt", "Pt", "Al", "Al", "Al", "Al", "Al", "Al", "Al", "Pt", "Al", "P", "P", "P", "P", "P", "P", "P", "P", "Al", "Al", "Al", "Al", "Al", "Al", "Al", "Al", "P", "P", "P", "P", "P", "P", "P", "P", "Al", "Al", "Al", "Al", "Al", "Al", "Al", "Al", "P", "P", "P", "P", "P", "P", "P", "P", "Al", "Al", "Al", "Al", "Al", "Al", "Al", "Al", "P", "P", "P", "P", "P", "P", "P", "P", "Al", "Al", "Al", "Al", "Al", "Al", "Al", "Al", "P", "P", "P", "P", "P", "P", "P", "P", "Al", "Al", "Al", "Al", "Al", "Al", "Al", "Al", "P", "P", "P", "P", "P", "P", "P", "P", "Al", "Al", "Al", "Al", "Al", "Al", "Al", "Al", "P", "P", "P", "P", "P", "P", "P", "P", "Al", "Al", "Al", "Al", "Al", "Al", "Al", "Al", "P", "P", "P", "P", "P", "P", "P", "P", "Al", "Al", "Al", "Al", "Al", "Al", "Al", "Al", "Al", "Al", "Pt", "Pt", "Pt", "Pt", "Pt", "Pt", "Pt", "Pt", "Pt", "Pt", "Pt", "Hf", "Hf", "Pt", "Pt", "Pt", "Hf", "Pt", "Pt", "Hf", "Pt", "Pt", "Hf", "Pt", "Pt", "Hf", "Pt", "Pt", "Pt", "Pt", "Hf", "Hf", "Pt", "Pt", "Pt", "Pt", "Hf", "Hf", "Pt", "Pt", "Pt", "Pt", "Pt", "Pt", "Pt", "Pt", "Pt", "Pt", "Pt", "Pt", "Hf", "Hf", "Pt", "Pt", "Pt", "Pt", "Pt", "Pt", "Hf", "Hf", "Hf", "Hf", "Pt", "Pt", "Pt", "Pt", "Pt", "Pt", "Hf", "Hf", "Pt", "Pt", "Pt", "Pt", "Pt", "Pt", "Pt", "Pt", "Pt", "Pt"], "cartesian_positions_angstrom": [[-2.012, 9.703, -15.986], [-11.741, 15.515, -15.97], [-9.836, 17.468, -16.102], [-4.007, 7.839, -16.027], [-4.802, 10.574, -15.746], [-12.563, 18.248, -15.731], [-7.667, 15.395, -15.679], [-6.765, 8.68, -15.701], [-1.902, 5.71, -15.561], [-14.531, 16.323, -15.707], [-3.899, 3.843, -15.623], [-9.666, 13.544, -15.668], [0.184, 3.559, -15.358], [-9.476, 9.468, -15.338], [-7.588, 11.417, -15.312], [2.075, 5.557, -15.236], [-11.82, 13.683, -13.827], [-4.131, 6.026, -13.768], [-2.124, 7.897, -13.624], [-3.041, 10.718, -13.636], [-9.888, 15.59, -13.611], [-0.063, 5.785, -13.523], [-10.681, 18.234, -13.667], [-12.705, 16.394, -13.55], [-4.99, 8.811, -13.622], [-1.98, 3.84, -13.463], [-7.8, 13.626, -13.544], [-9.762, 11.722, -13.483], [1.951, 3.596, -13.236], [-5.73, 11.544, -13.23], [-7.715, 9.577, -13.089], [0.096, 1.65, -13.125], [-3.956, 3.927, -11.938], [-11.79, 11.765, -11.924], [-0.067, 3.905, -11.772], [-7.74, 11.71, -11.804], [-11.438, 15.421, -11.701], [-3.356, 7.373, -11.557], [-4.059, 11.4, -11.443], [-5.672, 6.093, -11.4], [3.254, 3.938, -11.287], [-7.816, 13.64, -10.394], [-7.781, 9.659, -10.37], [-0.021, 5.852, -10.351], [-0.014, 2.042, -10.21], [-3.915, 9.357, -10.226], [-11.556, 17.393, -10.262], [-11.621, 13.537, -10.279], [-3.699, 5.535, -10.127], [-5.882, 13.569, -9.006], [1.871, 5.863, -8.907], [-9.676, 13.542, -8.932], [-13.515, 17.393, -8.878], [-5.883, 9.647, -8.911], [-1.907, 9.671, -8.841], [-13.515, 13.568, -8.866], [-1.789, 5.807, -8.803], [-5.827, 11.622, -7.598], [1.937, 3.891, -7.556], [-9.676, 11.597, -7.57], [-5.829, 7.737, -7.515], [-9.665, 15.474, -7.541], [-13.532, 15.486, -7.497], [-1.921, 7.746, -7.486], [-1.915, 3.87, -7.475], [-7.78, 7.739, -6.164], [-7.75, 11.606, -6.177], [0.014, 7.744, -6.127], [-3.879, 7.738, -6.145], [-0.008, 0.006, -6.154], [0.03, 3.861, -6.142], [-11.599, 11.606, -6.167], [-11.584, 15.478, -6.147], [-7.738, 9.673, -4.788], [-7.738, 13.542, -4.788], [-3.869, 5.804, -4.788], [-3.869, 9.673, -4.788], [0.0, 1.935, -4.788], [0.0, 5.804, -4.788], [-11.608, 13.542, -4.788], [-11.608, 17.412, -4.788], [-5.804, 5.804, -3.42], [-5.804, 9.673, -3.42], [1.935, 5.804, -3.42], [-1.935, 5.804, -3.42], [-9.673, 17.412, -3.42], [1.935, 1.935, -3.42], [-5.804, 13.542, -3.42], [-9.673, 13.542, -3.42], [-5.804, 7.738, -2.052], [-5.804, 11.608, -2.052], [-1.935, 3.869, -2.052], [-1.935, 7.738, -2.052], [-13.542, 15.477, -2.052], [1.935, 3.869, -2.052], [-9.673, 11.608, -2.052], [-9.673, 15.477, -2.052], [0.0, 7.738, -0.684], [-3.869, 7.738, -0.684], [0.0, 0.0, -0.684], [0.0, 3.869, -0.684], [-11.608, 11.608, -0.684], [-11.608, 15.477, -0.684], [-7.738, 7.738, -0.684], [-7.738, 11.608, -0.684], [-3.869, 5.804, 0.684], [-3.869, 9.673, 0.684], [0.0, 1.935, 0.684], [0.0, 5.804, 0.684], [-11.608, 13.542, 0.684], [-11.608, 17.412, 0.684], [-7.738, 9.673, 0.684], [-7.738, 13.542, 0.684], [1.935, 5.804, 2.052], [-1.935, 5.804, 2.052], [-9.673, 17.412, 2.052], [1.935, 1.935, 2.052], [-5.804, 13.542, 2.052], [-9.673, 13.542, 2.052], [-5.804, 5.804, 2.052], [-5.804, 9.673, 2.052], [-1.935, 3.869, 3.42], [-1.935, 7.738, 3.42], [-13.542, 15.477, 3.42], [1.935, 3.869, 3.42], [-9.673, 11.608, 3.42], [-9.673, 15.477, 3.42], [-5.804, 7.738, 3.42], [-5.804, 11.608, 3.42], [0.0, 0.0, 4.788], [0.0, 3.869, 4.788], [-11.608, 11.608, 4.788], [-11.608, 15.477, 4.788], [-7.738, 7.738, 4.788], [-7.738, 11.608, 4.788], [-3.869, 3.869, 4.788], [-3.869, 7.738, 4.788], [-0.062, 1.914, 6.175], [-0.034, 5.803, 6.167], [-11.583, 13.537, 6.16], [-11.662, 17.399, 6.17], [-7.713, 9.698, 6.172], [-7.708, 13.564, 6.207], [-3.852, 5.801, 6.129], [-3.823, 9.67, 6.17], [-9.687, 17.351, 7.436], [-9.66, 13.557, 7.532], [1.853, 1.964, 7.528], [-5.758, 9.685, 7.514], [-9.611, 9.707, 7.557], [-1.86, 9.573, 7.54], [-1.974, 5.86, 7.553], [1.866, 5.795, 7.56], [-5.626, 7.699, 8.796], [-13.596, 15.397, 8.822], [-2.093, 3.905, 8.869], [-5.67, 11.65, 8.918], [1.7, 3.851, 8.972], [-9.652, 15.489, 8.983], [-9.596, 11.682, 9.022], [-1.861, 7.709, 9.043], [-3.628, 11.017, 10.051], [3.707, 3.873, 10.207], [-0.348, 4.401, 10.313], [-7.526, 11.595, 10.406], [-3.833, 7.694, 10.462], [-11.738, 15.615, 10.492], [-9.666, 17.384, 10.629], [-3.749, 3.81, 10.646], [-11.36, 11.405, 10.773], [-9.514, 13.433, 10.929], [-11.705, 17.618, 11.967], [-6.013, 7.826, 11.978], [-4.089, 9.693, 11.985], [-13.684, 15.705, 12.102], [-11.598, 13.552, 12.087], [-3.863, 5.796, 12.192], [0.207, 5.716, 12.304], [-1.923, 7.72, 12.26], [-0.856, 1.017, 12.356], [-7.498, 13.296, 12.321], [-6.746, 10.465, 12.359], [-4.858, 12.481, 12.47], [1.068, 2.952, 12.475], [-9.674, 15.488, 12.436], [-1.705, 3.717, 12.477], [-9.487, 11.38, 12.642], [-2.147, 9.837, 14.021], [-4.135, 7.948, 14.148], [-13.744, 13.812, 14.182], [-11.825, 15.714, 14.188], [-3.869, 3.892, 14.375], [-9.714, 13.581, 14.46], [-2.018, 5.91, 14.33], [2.869, 3.004, 14.523], [-4.926, 10.668, 14.533], [-11.667, 11.693, 14.476], [-6.871, 8.726, 14.555], [0.902, 1.106, 14.59], [-5.755, 13.407, 14.858], [0.135, 3.831, 14.856], [-7.68, 11.502, 14.789], [-1.882, 1.952, 14.751], [-4.187, 6.08, 16.23], [-9.974, 15.785, 16.291], [-2.231, 8.041, 16.235], [-11.883, 13.864, 16.287], [-14.657, 14.716, 16.688], [-5.022, 8.838, 16.673], [-0.183, 6.008, 16.577], [-9.836, 11.766, 16.627], [-12.72, 16.652, 16.684], [-6.948, 6.896, 16.658], [-2.107, 4.075, 16.572], [-7.912, 13.708, 16.618], [1.91, 3.93, 17.006], [-7.801, 9.677, 17.01], [-0.03, 2.028, 17.018], [-5.845, 11.624, 17.022], [-4.315, 4.309, 18.369], [-10.095, 13.978, 18.408], [-2.374, 6.237, 18.416], [-12.017, 12.026, 18.449], [-12.841, 14.817, 18.798], [-3.204, 8.976, 18.794], [-0.291, 4.186, 18.776], [-9.957, 9.946, 18.805], [-10.906, 16.752, 18.798], [-5.136, 7.037, 18.795], [-2.236, 2.257, 18.766], [-8.02, 11.882, 18.817], [1.782, 2.119, 19.158], [-4.021, 11.731, 19.162], [-0.124, 0.159, 19.19], [-5.948, 9.788, 19.205], [-0.565, 6.348, 20.574], [-10.205, 12.135, 20.58], [-2.481, 4.421, 20.553], [-8.262, 14.094, 20.608], [-11.029, 14.936, 20.92], [-5.262, 5.214, 20.921], [-0.399, 2.36, 20.949], [-6.197, 12.004, 20.984], [-12.964, 13.002, 20.933], [-3.341, 7.165, 20.933], [1.539, 4.297, 20.955], [-8.137, 10.057, 20.987], [-13.792, 15.747, 21.303], [-4.164, 9.918, 21.339], [-11.844, 17.716, 21.304], [-6.076, 8.008, 21.343]]}, "structure_relaxed_in_r2scan": {"lattice_angstrom": [[3.869, 3.869, 0.0], [-15.477, 15.477, 0.0], [-6.315, 2.504, 38.71]], "species": ["Hf", "Hf", "Pt", "Pt", "Pt", "Pt", "Hf", "Pt", "Hf", "Pt", "Pt", "Pt", "Pt", "Pt", "Hf", "Hf", "Pt", "Pt", "Pt", "Pt", "Pt", "Pt", "Hf", "Pt", "Hf", "Pt", "Pt", "Pt", "Pt", "Pt", "Pt", "Pt", "Al", "Al", "Al", "Al", "Al", "Al", "Al", "Pt", "Al", "P", "P", "P", "P", "P", "P", "P", "P", "Al", "Al", "Al", "Al", "Al", "Al", "Al", "Al", "P", "P", "P", "P", "P", "P", "P", "P", "Al", "Al", "Al", "Al", "Al", "Al", "Al", "Al", "P", "P", "P", "P", "P", "P", "P", "P", "Al", "Al", "Al", "Al", "Al", "Al", "Al", "Al", "P", "P", "P", "P", "P", "P", "P", "P", "Al", "Al", "Al", "Al", "Al", "Al", "Al", "Al", "P", "P", "P", "P", "P", "P", "P", "P", "Al", "Al", "Al", "Al", "Al", "Al", "Al", "Al", "P", "P", "P", "P", "P", "P", "P", "P", "Al", "Al", "Al", "Al", "Al", "Al", "Al", "Al", "P", "P", "P", "P", "P", "P", "P", "P", "Al", "Al", "Al", "Al", "Al", "Al", "Al", "Al", "P", "P", "P", "P", "P", "P", "P", "P", "Al", "Al", "Al", "Al", "Al", "Al", "Al", "Al", "Al", "Al", "Pt", "Pt", "Pt", "Pt", "Pt", "Pt", "Pt", "Pt", "Pt", "Pt", "Pt", "Hf", "Hf", "Pt", "Pt", "Pt", "Hf", "Pt", "Pt", "Hf", "Pt", "Pt", "Hf", "Pt", "Pt", "Hf", "Pt", "Pt", "Pt", "Pt", "Hf", "Hf", "Pt", "Pt", "Pt", "Pt", "Hf", "Hf", "Pt", "Pt", "Pt", "Pt", "Pt", "Pt", "Pt", "Pt", "Pt", "Pt", "Pt", "Pt", "Hf", "Hf", "Pt", "Pt", "Pt", "Pt", "Pt", "Pt", "Hf", "Hf", "Hf", "Hf", "Pt", "Pt", "Pt", "Pt", "Pt", "Pt", "Hf", "Hf", "Pt", "Pt", "Pt", "Pt", "Pt", "Pt", "Pt", "Pt", "Pt", "Pt"], "cartesian_positions_angstrom": [[-2.015, 9.718, -15.991], [-11.743, 15.537, -15.96], [-9.853, 17.506, -16.102], [-4.011, 7.863, -15.994], [-4.789, 10.59, -15.704], [-12.568, 18.258, -15.709], [-7.698, 15.428, -15.668], [-6.757, 8.688, -15.64], [-1.917, 5.721, -15.557], [-14.536, 16.348, -15.654], [-3.898, 3.841, -15.616], [-9.685, 13.544, -15.646], [0.176, 3.567, -15.315], [-9.468, 9.483, -15.273], [-7.584, 11.444, -15.229], [2.099, 5.542, -15.195], [-11.838, 13.729, -13.822], [-4.112, 5.981, -13.769], [-2.141, 7.905, -13.607], [-2.986, 10.701, -13.634], [-9.915, 15.636, -13.595], [-0.065, 5.808, -13.578], [-10.685, 18.253, -13.656], [-12.72, 16.418, -13.539], [-4.982, 8.855, -13.563], [-1.992, 3.863, -13.48], [-7.828, 13.69, -13.58], [-9.78, 11.739, -13.498], [1.947, 3.604, -13.225], [-5.692, 11.538, -13.198], [-7.68, 9.571, -13.044], [0.095, 1.671, -13.065], [-3.944, 3.923, -11.946], [-11.759, 11.773, -11.92], [-0.081, 3.972, -11.798], [-7.772, 11.77, -11.87], [-11.477, 15.404, -11.693], [-3.346, 7.335, -11.566], [-4.04, 11.378, -11.423], [-5.648, 6.139, -11.395], [3.248, 3.882, -11.29], [-7.829, 13.641, -10.38], [-7.782, 9.673, -10.413], [-0.023, 5.867, -10.334], [-0.001, 2.031, -10.298], [-3.916, 9.34, -10.215], [-11.539, 17.374, -10.236], [-11.62, 13.529, -10.258], [-3.698, 5.521, -10.116], [-5.886, 13.553, -9.037], [1.887, 5.861, -8.948], [-9.678, 13.53, -8.923], [-13.517, 17.39, -8.912], [-5.887, 9.634, -8.935], [-1.902, 9.661, -8.85], [-13.503, 13.56, -8.85], [-1.79, 5.799, -8.803], [-5.827, 11.612, -7.611], [1.943, 3.89, -7.576], [-9.67, 11.576, -7.571], [-5.844, 7.736, -7.517], [-9.664, 15.464, -7.524], [-13.536, 15.496, -7.503], [-1.925, 7.739, -7.481], [-1.898, 3.852, -7.483], [-7.788, 7.734, -6.173], [-7.744, 11.603, -6.19], [0.02, 7.742, -6.14], [-3.889, 7.739, -6.156], [-0.009, 0.005, -6.167], [0.041, 3.86, -6.154], [-11.594, 11.602, -6.174], [-11.588, 15.48, -6.155], [-7.738, 9.673, -4.788], [-7.738, 13.542, -4.788], [-3.869, 5.804, -4.788], [-3.869, 9.673, -4.788], [0.0, 1.935, -4.788], [0.0, 5.804, -4.788], [-11.608, 13.542, -4.788], [-11.608, 17.412, -4.788], [-5.804, 5.804, -3.42], [-5.804, 9.673, -3.42], [1.935, 5.804, -3.42], [-1.935, 5.804, -3.42], [-9.673, 17.412, -3.42], [1.935, 1.935, -3.42], [-5.804, 13.542, -3.42], [-9.673, 13.542, -3.42], [-5.804, 7.738, -2.052], [-5.804, 11.608, -2.052], [-1.935, 3.869, -2.052], [-1.935, 7.738, -2.052], [-13.542, 15.477, -2.052], [1.935, 3.869, -2.052], [-9.673, 11.608, -2.052], [-9.673, 15.477, -2.052], [0.0, 7.738, -0.684], [-3.869, 7.738, -0.684], [0.0, 0.0, -0.684], [0.0, 3.869, -0.684], [-11.608, 11.608, -0.684], [-11.608, 15.477, -0.684], [-7.738, 7.738, -0.684], [-7.738, 11.608, -0.684], [-3.869, 5.804, 0.684], [-3.869, 9.673, 0.684], [0.0, 1.935, 0.684], [0.0, 5.804, 0.684], [-11.608, 13.542, 0.684], [-11.608, 17.412, 0.684], [-7.738, 9.673, 0.684], [-7.738, 13.542, 0.684], [1.935, 5.804, 2.052], [-1.935, 5.804, 2.052], [-9.673, 17.412, 2.052], [1.935, 1.935, 2.052], [-5.804, 13.542, 2.052], [-9.673, 13.542, 2.052], [-5.804, 5.804, 2.052], [-5.804, 9.673, 2.052], [-1.935, 3.869, 3.42], [-1.935, 7.738, 3.42], [-13.542, 15.477, 3.42], [1.935, 3.869, 3.42], [-9.673, 11.608, 3.42], [-9.673, 15.477, 3.42], [-5.804, 7.738, 3.42], [-5.804, 11.608, 3.42], [0.0, 0.0, 4.788], [0.0, 3.869, 4.788], [-11.608, 11.608, 4.788], [-11.608, 15.477, 4.788], [-7.738, 7.738, 4.788], [-7.738, 11.608, 4.788], [-3.869, 3.869, 4.788], [-3.869, 7.738, 4.788], [-0.066, 1.916, 6.168], [-0.042, 5.802, 6.164], [-11.574, 13.535, 6.156], [-11.666, 17.401, 6.156], [-7.698, 9.696, 6.164], [-7.71, 13.563, 6.199], [-3.849, 5.803, 6.123], [-3.818, 9.674, 6.168], [-9.689, 17.371, 7.418], [-9.658, 13.549, 7.541], [1.852, 1.971, 7.522], [-5.748, 9.672, 7.532], [-9.603, 9.692, 7.537], [-1.852, 9.568, 7.547], [-1.977, 5.859, 7.569], [1.859, 5.796, 7.566], [-5.608, 7.684, 8.806], [-13.596, 15.405, 8.804], [-2.106, 3.901, 8.871], [-5.664, 11.657, 8.91], [1.705, 3.846, 8.972], [-9.659, 15.504, 8.974], [-9.598, 11.657, 9.018], [-1.851, 7.716, 9.049], [-3.617, 11.056, 10.078], [3.719, 3.898, 10.211], [-0.39, 4.358, 10.357], [-7.523, 11.586, 10.389], [-3.811, 7.701, 10.488], [-11.759, 15.609, 10.484], [-9.657, 17.376, 10.651], [-3.742, 3.798, 10.68], [-11.364, 11.401, 10.747], [-9.517, 13.421, 10.931], [-11.693, 17.594, 11.979], [-6.004, 7.864, 11.998], [-4.09, 9.721, 12.0], [-13.681, 15.666, 12.125], [-11.582, 13.542, 12.1], [-3.857, 5.791, 12.214], [0.228, 5.683, 12.33], [-1.907, 7.697, 12.308], [-0.859, 1.002, 12.365], [-7.525, 13.296, 12.348], [-6.769, 10.49, 12.36], [-4.847, 12.467, 12.476], [1.078, 2.93, 12.474], [-9.629, 15.466, 12.459], [-1.715, 3.708, 12.492], [-9.516, 11.411, 12.687], [-2.155, 9.849, 13.99], [-4.139, 7.952, 14.122], [-13.74, 13.8, 14.192], [-11.83, 15.734, 14.184], [-3.884, 3.911, 14.38], [-9.722, 13.592, 14.482], [-2.007, 5.889, 14.318], [2.878, 3.011, 14.516], [-4.941, 10.688, 14.527], [-11.675, 11.699, 14.525], [-6.873, 8.754, 14.541], [0.906, 1.09, 14.583], [-5.738, 13.428, 14.875], [0.122, 3.824, 14.849], [-7.664, 11.508, 14.813], [-1.871, 1.936, 14.768], [-4.199, 6.077, 16.219], [-9.977, 15.786, 16.297], [-2.235, 8.044, 16.218], [-11.877, 13.876, 16.294], [-14.669, 14.724, 16.695], [-5.015, 8.834, 16.656], [-0.184, 6.009, 16.561], [-9.835, 11.768, 16.625], [-12.725, 16.656, 16.67], [-6.955, 6.902, 16.628], [-2.112, 4.08, 16.561], [-7.91, 13.706, 16.624], [1.9, 3.932, 16.978], [-7.808, 9.683, 16.999], [-0.03, 2.04, 16.995], [-5.841, 11.639, 17.005], [-4.329, 4.318, 18.333], [-10.099, 13.993, 18.394], [-2.381, 6.243, 18.376], [-12.026, 12.047, 18.431], [-12.841, 14.817, 18.784], [-3.202, 8.976, 18.769], [-0.29, 4.193, 18.742], [-9.96, 9.946, 18.79], [-10.91, 16.752, 18.794], [-5.137, 7.038, 18.765], [-2.235, 2.259, 18.734], [-8.017, 11.88, 18.805], [1.795, 2.116, 19.158], [-4.0, 11.714, 19.155], [-0.109, 0.154, 19.178], [-5.936, 9.777, 19.188], [-0.572, 6.349, 20.546], [-10.198, 12.127, 20.557], [-2.473, 4.421, 20.509], [-8.25, 14.105, 20.593], [-11.029, 14.949, 20.914], [-5.252, 5.205, 20.885], [-0.404, 2.36, 20.905], [-6.191, 12.0, 20.943], [-12.952, 13.0, 20.922], [-3.334, 7.156, 20.907], [1.533, 4.305, 20.907], [-8.134, 10.054, 20.943], [-13.784, 15.743, 21.281], [-4.164, 9.905, 21.299], [-11.831, 17.718, 21.284], [-6.064, 8.001, 21.308]]}}], "notes_on_the_results": {"notes": ["the chemical potentials given are in the middle of the range that the two crystals allow; the search could add or remove atoms at those, as if from a reservoir, and the interface energy includes what that gained; had the two crystals been their only source, with pure elements left over, the same cells would give about 1.9 J/m², or less if those elements reacted in turn"]}, "run_times": ["structure search with the learned potential PET-MAD (251 atoms): 1,302 s on 16 vCPUs (AMD EPYC).", "r²SCAN relaxation in our DFT code (251 atoms): 260 s on 60 vCPUs (AMD EPYC).", "r²SCAN single point in our DFT code (251 atoms): 1,036 s on 60 vCPUs (AMD EPYC)."]}